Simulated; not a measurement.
{"formula": "KCaTiCl6", "space_group": "C2/c", "property": "refractive index and optical absorption", "method": {"name": "r²SCAN+U+rVV10 by independent particles, moved to HSE06's gap, without excitons, local fields, phonons or spin–orbit coupling", "program": "dft", "known_error": "We have no test on magnets, and in our tests on 54 other crystals with direct gaps over 1.2 eV, it missed the refractive index measured below the gap by 3% on average."}, "notes": ["In a magnet one shift for all transitions is crude, and those within an ion's own shell, which colour many such crystals, are missing.", "The onsets share the error of HSE06's gap. In our tests on 44 magnetic insulators of 3d metals, HSE06 missed the measured gap, mostly an edge of absorption, by 0.7 eV on average, and was usually too wide.", "Coordinates of k are in the reciprocal axes of the conventional cell.", "The remaining notes are on the crystal's structure and ground state.", "The crystal's structure is within 0.1 Å of space group P-31c.", "In our tests on five chlorides and bromides, the gap in r²SCAN with a U was up to 1.5 eV too narrow.", "r²SCAN+U+rVV10 can choose the wrong magnetic order, or give one to a crystal that really has none.", "A U can give moments to a compound with one d electron that really has none, as it does the metal SrVO₃, and VO₂, whose ions really pair.", "With a U, an order of the d orbitals can distort a crystal far more than it really does."], "caution": "Some of these results are doubtful; see the notes after them.", "structure": {"cell": {"a": 6.793, "b": 11.656, "c": 12.925, "beta": 90.34}, "sites": [["K", "4a", 0, 0, 0], ["Ca", "4e", 0, 0.3326, 0.25], ["Ti", "4e", 0, 0.6679, 0.25], ["Cl", "8f", 0.1324, 0.4844, 0.8608], ["Cl", "8f", 0.1623, 0.193, 0.8614], ["Cl", "8f", 0.2064, 0.1754, 0.3604]], "relaxed_in": "r²SCAN+U+rVV10 (U = 1.4 eV on Ti)", "starting_structure": "a calculated one from the Alexandria database"}, "values": {"refractive_index_at_long_wavelengths": 1.69, "electronic_permittivity": 2.86, "refractive_index_at_589_nm": 1.72, "refractive_index_at_589_nm_by_polarisation": {"at 21° from c": 1.71, "at 21° from a": 1.72, "along b": 1.74}, "birefringence_at_long_wavelengths": 0.027, "birefringence_at_589_nm": 0.032, "abbe_number": 29, "onset_of_direct_absorption_at_1_per_μm_eV": 2.93, "onset_above_band_gap_eV": 0.13, "onset_of_direct_absorption_at_10_per_μm_eV": 5.1, "direct_absorption_at_589_nm_per_μm": 0, "efficiency_of_an_ideal_solar_cell_0.5_μm_thick_by_direct_absorption_percent": 1.2}, "ground_state": {"method": "r²SCAN+U+rVV10", "program": "dft", "energy_above_hull_meV_per_atom": 14, "magnetic_order": "ferromagnetic", "kind_of_order_is_decided_in_this_method": false}, "notes_on_the_results": {"notes": ["Every transition is moved up by 1.01 eV, which makes the least direct gap 2.80 eV, as in HSE06. That is also its band gap.", "The transition across r²SCAN+U+rVV10's least direct gap, at the zone-boundary point k = (0, 1, 0), is forbidden or nearly so: its Kane energy 2|p|²/m is under 0.01 eV. The first transition at that point whose mean Kane energy is 1 eV or more lies 2.36 eV higher.", "Some polarisation reaches 1 per μm at 2.91 eV, but from 3.01 to 4.03 eV none does, and only at 4.71 eV do they all. The first polarisation lies along b and the last at 22° from a, 90° apart. In between, the strongest absorption falls back to 0.00 per μm, at 3.23 eV.", "Up to 10 eV, the mean ε₂, smoothed by 0.1 eV, has peaks of 1.5 at 5.5 eV, 2.3 at 7.0 eV and 3.3 at 8.5 eV.", "Sunlight (AM1.5G) offers 3.1 mA/cm² above the band gap of 2.80 eV, of which a film 500 nm thick on a mirror, with no reflection at its front, absorbs 0.6. With only the radiative loss of a perfect absorber with that gap, a film's efficiency would be 1.2%.", "A weaker band lies below the main absorption, and the onset at 1 per μm may be either's.", "The remaining notes are on the crystal's structure and ground state.", "The crystal's relaxation began in space group P-31c with 18 atoms in the primitive cell, and didn't keep that symmetry.", "The magnetic order is undecided, since the lowest states are too close to rank with confidence."]}, "run_times": {"this_property": ["HSE06 single point with band energies (18 atoms, 18 k-points, bands at 4 k-points, spin-polarised): 41 s on 16 vCPUs (Intel Xeon).", "r²SCAN+U+rVV10 single point with independent-particle optics (18 atoms, 75 k-points, 185 bands, k·p interpolation between the k-points, spin-polarised): 83 s on 16 vCPUs (Intel Xeon).", "r²SCAN+U+rVV10 single point with independent-particle optics (18 atoms, 75 k-points, 1 k-point for the optics, 54 empty bands, spin-polarised): 73 s on 16 vCPUs (Intel Xeon).", "Together these used 53 vCPU-minutes."]}}